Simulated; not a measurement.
{"formula": "MgV2O2F6", "space_group": "P1", "property": "orbital make-up of the electronic states", "method": {"name": "r²SCAN+U (U = 1 eV on V), with Löwdin's projections of the states", "program": "our DFT code", "known_error": "In our tests on eleven compounds of Cr to Ni, VASP's U, which acts on other orbitals than our DFT code's, gave the d states 1 to 9 points more of the valence edge, in one made the lowest empty state another band's, and moved the d states' centre up by up to 0.4 eV and the anion's p down by up to 0.6 in the five where those were compared, while another choice of orbitals often changes a share by 10 to 60% of itself."}, "notes": ["Our DFT code projects the states on free atoms' orbitals, made orthogonal by Löwdin's method, and our own script averages over energy, so counts and shares are approximate.", "A shell's centre is the mean energy of the middle 80% of its filled states, over all its element's atoms, and its marks are the means around their 10% and 90% points. Its count includes its share of the bonds, so a formally empty shell has one too.", "What a shell has below the lowest energy that is counted, as in the 2s bands of N, O and F, is left out, so its count can be short.", "Energies are from the valence-band top, and states are counted down to −12 eV. A shell may have gaps between its marks, so its centre is a mean and needn't be a level. Weight in a distant band can pull a mark far out, and the centre too.", "The U lowers the filled states of the shell that it acts on and raises the empty ones, so these figures depend on its size.", "The shares of the highest filled and the lowest empty state are means over any states that are degenerate with them. Those within 0.3 eV can differ, since a flatter band nearby can outweigh that state.", "The rest of the states lies in shells that aren't named, such as most elements' outer s, or in no orbital, as between the atoms. Most metals' empty p shells aren't projected on, so their neighbours' counts and shares take in part of that weight.", "The remaining notes are on the crystal's structure and ground state.", "In our tests on five chlorides and bromides, the gap in r²SCAN with a U was up to 1.5 eV too narrow. We have tested no fluoride, whose gap may be several eV too narrow.", "r²SCAN+U can choose the wrong magnetic order, or give one to a crystal that really has none.", "A U can give moments to a compound with one d electron that really has none, as it does the metal SrVO₃, and VO₂, whose ions really pair."], "caution": "The crystal's structure or ground state is in some doubt; see the notes after the results.", "structure": {"cell": {"a": 5.279, "b": 5.279, "c": 5.955, "alpha": 90.31, "beta": 64.75, "gamma": 88.13}, "sites": [["Mg", "1a", 0, 0, 0], ["V", "1a", 0.4322, 0.2797, 0.5536], ["V", "1a", 0.9186, 0.7265, 0.5587], ["O", "1a", 0.2083, 0.4686, 0.5047], ["O", "1a", 0.6855, 0.539, 0.5432], ["F", "1a", 0.1111, 0.8315, 0.2264], ["F", "1a", 0.218, 0.9677, 0.6163], ["F", "1a", 0.2441, 0.2865, 0.9076], ["F", "1a", 0.6629, 0.1695, 0.2228], ["F", "1a", 0.7104, 0.0454, 0.6263], ["F", "1a", 0.826, 0.7271, 0.9045]], "relaxed_in": "r²SCAN+U (U = 1 eV on V)", "starting_structure": "a calculated one from the Materials Project"}, "values": {"filled_shells": {"V 3d": {"electrons_per_atom": 2.9, "centre_eV": -3.59, "lower_mark_eV": -6.1, "upper_mark_eV": -0.1}, "O 2p": {"electrons_per_atom": 4.6, "centre_eV": -3.82, "lower_mark_eV": -5.6, "upper_mark_eV": -2.4}, "F 2p": {"electrons_per_atom": 5.7, "centre_eV": -4.35, "lower_mark_eV": -6.0, "upper_mark_eV": -3.0}}, "shares_within_0.3_eV_of_the_valence_band_top_percent": {"V 3d": 79, "F 2p": 17, "O 2p": 3, "the rest": 2}, "shares_within_0.3_eV_of_the_conduction_band_bottom_percent": {"V 3d": 79, "O 2p": 15, "F 2p": 4, "the rest": 2}, "shares_of_the_highest_filled_state_percent": {"V 3d": 78, "F 2p": 17, "O 2p": 4, "the rest": 2}, "shares_of_the_lowest_empty_state_percent": {"V 3d": 81, "O 2p": 14, "F 2p": 3, "the rest": 2}, "other_spins_edge_below_the_valence_band_top_eV": 2.13, "other_spins_edge_above_the_conduction_band_bottom_eV": 0.86, "top_and_bottom_have_opposite_spins": false}, "ground_state": {"method": "r²SCAN+U", "program": "our DFT code", "energy_above_hull_meV_per_atom": 63, "magnetic_order": "ferromagnetic", "kind_of_order_is_decided_in_this_method": false}, "notes_on_the_results": {"notes": ["The remaining notes are on the crystal's structure and ground state.", "The magnetic order is undecided, since the lowest states are too close to rank with confidence.", "The electrons with a U may settle in several states, and this is the lowest that a search found in this cell."]}, "run_times": {"this_property": ["Our DFT code, r²SCAN+U single point with density of states (11 atoms, 150 k-points, 1,452-point k-mesh for the density of states, spin-polarised): 1.9 min on 16 vCPUs (AMD EPYC)."]}}